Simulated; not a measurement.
{"formula": "Cs3I2Cl", "space_group": "P-3m1", "property": "electric field gradients and quadrupole couplings", "method": {"name": "r²SCAN+rVV10", "program": "dft", "known_error": "In our tests on 74 crystals, 83 quadrupole couplings of various elements lay typically 10% from the measured ones, and within 25% four times in five, though small ones can be far off."}, "notes": ["The gradients are for atoms at rest. Vzz is the tensor's principal value of largest size. A coupling is the size of eQVzz/h, for the isotope's tabulated quadrupole moment Q (Stone, IAEA, INDC(NDS)-0833, 2021). A site's number counts its element's sites in the structure's order.", "Spin–orbit coupling is left out, which can move the gradients at and beside I. In our tests it moved some heavy elements' by next to nothing, and Bi's in Bi₂Se₃ by over half.", "The remaining notes are on the crystal's structure and ground state.", "The gap of a halide in r²SCAN+rVV10 is typically 25 to 35% too narrow, by our tests.", "With spin–orbit coupling a gap in r²SCAN+rVV10 is usually too narrow, so it needn't be nearer the real one than the gap without."], "structure": {"cell": {"a": 5.241, "c": 12.817}, "sites": [["Cs", "1a", 0, 0, 0], ["Cs", "2d", "1/3", "2/3", 0.3613], ["I", "2d", "1/3", "2/3", 0.819], ["Cl", "1b", 0, 0, 0.5]], "relaxed_in": "r²SCAN+rVV10", "starting_structure": "a calculated one from the Open Quantum Materials Database"}, "values": {"sites": {"Cs1": {"Vzz_1e21_V_per_m2": -2.15, "asymmetry": 0.0, "isotope": "133Cs", "quadrupole_coupling_size_MHz": 0.178, "highest_NQR_line_MHz": 0.038}, "Cs2": {"Vzz_1e21_V_per_m2": 1.96, "asymmetry": 0.0, "isotope": "133Cs", "quadrupole_coupling_size_MHz": 0.162, "highest_NQR_line_MHz": 0.035}, "I": {"Vzz_1e21_V_per_m2": 1.91, "asymmetry": 0.0, "isotope": "127I", "quadrupole_coupling_size_MHz": 31.8, "highest_NQR_line_MHz": 9.55}, "Cl": {"Vzz_1e21_V_per_m2": -0.72, "asymmetry": 0.0, "Vzz_axis": "along c", "isotope": "35Cl", "quadrupole_coupling_size_MHz": 1.42, "highest_NQR_line_MHz": 0.711}}}, "ground_state": {"method": "r²SCAN+rVV10", "program": "dft", "energy_above_hull_meV_per_atom": 49, "magnetic_order": "none"}, "notes_on_the_results": {"notes": ["By Löwdin's projections, Cl's p orbital along the axis of Vzz holds 1.85 electrons, and the two across it 1.83 each on average. These counts move charge from anions to cations, so they compare only between sites with like neighbours, and to about 0.03 electron. In our tests an imbalance of under 0.2 electron followed the gradient poorly."]}, "run_times": {"this_property": ["r²SCAN+rVV10 single point with electric field gradients (6 atoms, 144 k-points): 26 s on 4 vCPUs (Intel Xeon).", "r²SCAN+rVV10 single point (6 atoms, 144 k-points): 30 s on 4 vCPUs (Intel Xeon).", "Together these used 3.7 vCPU-minutes."]}}